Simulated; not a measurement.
{"formula": "C12H16N2O5S", "space_group": "P-1", "property": "effective masses", "method": {"name": "r²SCAN+rVV10 without spin–orbit coupling or phonons, as the bare bands' conductivity masses, averaged over each edge's carriers at 300 K", "program": "The DFT code and BoltzTraP2 26.3.1"}, "notes": ["A carrier's mass is the harmonic mean over directions.", "The distance to the next band is the least at one k-point, among the states within 0.1 eV of the edge.", "Values are capped at 50 mₑ. A heavier mass is only rough, and the interpolation's noise can make it far too light.", "Coordinates of k are in the reciprocal axes of the conventional cell.", "The remaining notes are on the crystal's structure and ground state.", "In a crystal of molecules, the gap in r²SCAN+rVV10 was typically 35 to 45% narrower than by G₀W₀ in our tests."], "structure": {"cell": {"a": 7.909, "b": 9.192, "c": 10.525, "alpha": 113.65, "beta": 105.85, "gamma": 93.99}, "sites": [["C", "2i", 0.0644, 0.2858, 0.4568], ["C", "2i", 0.1012, 0.2381, 0.5691], ["C", "2i", 0.133, 0.4688, 0.3487], ["C", "2i", 0.1799, 0.4154, 0.4677], ["C", "2i", 0.2037, 0.8106, 0.1699], ["C", "2i", 0.2549, 0.3198, 0.6913], ["C", "2i", 0.2386, 0.9695, 0.0336], ["C", "2i", 0.3009, 0.1196, 0.1795], ["C", "2i", 0.3343, 0.4948, 0.59], ["C", "2i", 0.3218, 0.9458, 0.3126], ["C", "2i", 0.3727, 0.4472, 0.7023], ["C", "2i", 0.4227, 0.0831, 0.2982], ["H", "2i", 0.0112, 0.1397, 0.5635], ["H", "2i", 0.0547, 0.7757, 0.6392], ["H", "2i", 0.0884, 0.7326, 0.9534], ["H", "2i", 0.0986, 0.3911, 0.9338], ["H", "2i", 0.1374, 0.988, 0.9506], ["H", "2i", 0.2046, 0.6283, 0.2882], ["H", "2i", 0.1833, 0.1577, 0.2087], ["H", "2i", 0.2325, 0.9919, 0.3766], ["H", "2i", 0.3089, 0.5111, 0.0112], ["H", "2i", 0.3511, 0.9398, -0.0077], ["H", "2i", 0.3693, 0.2177, 0.1666], ["H", "2i", 0.4236, 0.594, 0.5966], ["H", "2i", 0.4126, 0.8911, 0.3704], ["H", "2i", 0.4926, 0.5088, 0.7973], ["H", "2i", 0.4699, 0.1898, 0.4045], ["H", "2i", 0.4585, 0.9518, 0.7307], ["O", "2i", -0.0033, 0.4024, 0.2417], ["O", "2i", 0.1393, 0.6788, 0.1661], ["O", "2i", 0.1869, 0.1102, 0.7869], ["O", "2i", 0.2492, 0.5932, 0.3705], ["O", "2i", 0.4906, 0.2901, 0.9012], ["N", "2i", 0.1614, 0.8311, 0.0487], ["N", "2i", 0.2349, 0.3964, 0.9664], ["S", "2i", 0.2978, 0.2671, 0.8399]], "relaxed_in": "r²SCAN+rVV10", "starting_structure": "a measured one from the Crystallography Open Database"}, "values": {"electron_mass_mₑ": 4.8, "electron_masses_by_direction_mₑ": {"along [10−1]": 2.9, "at 17° from [101]": 3.6, "normal to the ac plane": "over 50"}, "electron_density_of_states_mass_mₑ": 5.5, "effective_density_of_conduction_states_at_300_K_per_cm3": 3.2e+20, "conduction_bottom_at": "zone-boundary point k = (0.5, 0, 0)", "distance_to_the_next_conduction_band_eV": 0.09, "hole_mass_mₑ": 11, "hole_masses_by_direction_mₑ": {"along a": 4.2, "at 10° from [01−1]": "over 50", "at 19° from [011]": "over 50"}, "hole_density_of_states_mass_mₑ": 10, "effective_density_of_valence_states_at_300_K_per_cm3": 8.4e+20, "valence_top_at": "near k = (0.46, 0.29, −0.25)", "distance_to_the_next_valence_band_eV": 0.02}, "ground_state": {"method": "r²SCAN+rVV10", "program": "dft", "energy_above_hull_meV_per_atom": 167, "magnetic_order": "none"}, "notes_on_the_results": {"notes": ["The conduction band comes within 0.02 eV of its bottom at the zone-boundary point k = (0.5, −0.5, 0) too.", "Electrons, whose edge lies at the zone-boundary point k = (0.5, 0, 0): 2.91 mₑ along [10−1], 3.60 at 17° from [101] and 560 normal to the ac plane, with a harmonic mean of 4.81. Their band comes within 0.02 eV of that edge at the zone-boundary point k = (0.5, −0.5, 0), where the gap counts as direct. Their density-of-states mass, with all bands and valleys, is 5.49 mₑ. At the edge's own wavevector, the next band lies 0.24 eV higher. Among the states within 0.1 eV of the edge, that vertical distance falls to about 0.09 eV.", "The valence band comes within 0.02 eV of its top at the zone-boundary point k = (0.5, −0.5, 0) too.", "Holes, whose edge lies at a point near k = (0.46, 0.29, −0.25): 4.15 mₑ along a, 63 at 10° from [01−1] and 220 at 19° from [011], with a harmonic mean of 11.5. Their band comes within 0.02 eV of that edge at the zone-boundary point k = (0.5, −0.5, 0), where the gap counts as direct. Their density-of-states mass, with all bands and valleys, is 10.4 mₑ. At the edge's own wavevector, the next band lies 0.22 eV lower. Among the states within 0.1 eV of the edge, that vertical distance falls to about 0.02 eV.", "The remaining notes are on the crystal's structure and ground state.", "Its volume ends 6% smaller than in the measured structure from which it began. The calculation leaves out thermal and zero-point expansion."], "on_the_method": {"known_error": "We have no test on crystals of molecules or on bands as narrow as its electrons' and holes', whose masses depend strongly on the functional, and whose real carriers often hop as small polarons."}}, "run_times": {"this_property": ["r²SCAN+rVV10 single point with band energies, 5 runs (72 atoms, 18 k-points): from 16 s (bands at 1 k-point) to 1.8 min (bands at 297 k-points) on 16 vCPUs (Intel Xeon), summing to 5.9 min.", "BoltzTraP2, band interpolation and Boltzmann transport (72 atoms, 9 bands, 311 irreducible k-points): 3 s on 4 vCPUs (AMD EPYC).", "Together these used 94 vCPU-minutes."]}}